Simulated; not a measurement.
{"formula": "Ni12AlSn3", "space_group": "P4/mmm", "property": "orbital make-up of the electronic states", "method": {"name": "r²SCAN, with Löwdin's projections of the states", "program": "our DFT code", "known_error": "In our tests on 61 crystals, our DFT code and VASP agreed within 0.05 eV on a centre and 1 point on a share nine times in ten, but another choice of orbitals often changes a share by 10 to 60% of itself, and typically moves a centre by 0.1 eV, or by 0.3 for an early metal's d and 0.7 for a metal's p."}, "notes": ["Our DFT code projects the states on free atoms' orbitals, made orthogonal by Löwdin's method, and our own script averages over energy, so counts and shares are approximate.", "A shell's centre is the mean energy of the middle 80% of its filled states, over all its element's atoms, and its marks are the means around their 10% and 90% points. Its count includes its share of the bonds, so a formally empty shell has one too.", "Energies are from the Fermi level, and states are counted down to −12 eV, or −17 for Al 3p, Sn 5s and Sn 5p. A shell may have gaps between its marks, so its centre is a mean and needn't be a level. Weight in a distant band can pull a mark far out, and the centre too.", "Densities of states are of both spins, and are converged to about 5%, except beside narrow peaks and in dips. Those at the Fermi level are averaged over about 0.1 eV, so beside a steep edge they take in its tail.", "The rest of the states lies in shells that aren't named, such as most elements' outer s, or in no orbital, as between the atoms. Most metals' empty p shells aren't projected on, so their neighbours' counts and shares take in part of that weight.", "These states are calculated without spin–orbit coupling, which would split Sn 5p."], "caution": "The crystal's structure or ground state is in some doubt; see the notes after the results.", "structure": {"cell": {"a": 3.659, "c": 14.531}, "sites": [["Ni", "1a", 0, 0, 0], ["Ni", "1b", 0, 0, 0.5], ["Ni", "2g", 0, 0, 0.2447], ["Ni", "4i", 0, 0.5, 0.115], ["Ni", "4i", 0, 0.5, 0.372], ["Al", "1c", 0.5, 0.5, 0], ["Sn", "1d", 0.5, 0.5, 0.5], ["Sn", "2h", 0.5, 0.5, 0.2438]], "relaxed_in": "r²SCAN", "starting_structure": "a calculated one from the Alexandria database"}, "values": {"filled_shells": {"Ni 3d": {"electrons_per_atom": 8.9, "centre_eV": -1.82, "lower_mark_eV": -3.6, "upper_mark_eV": -0.6}, "Al 3p": {"electrons_per_atom": 2.4, "centre_eV": -4.25, "lower_mark_eV": -7.3, "upper_mark_eV": -1.8}, "Sn 5s": {"electrons_per_atom": 1.5, "centre_eV": -8.48, "lower_mark_eV": -10.7, "upper_mark_eV": -2.7}, "Sn 5p": {"electrons_per_atom": 2.9, "centre_eV": -4.55, "lower_mark_eV": -7.3, "upper_mark_eV": -2.1}}, "states_at_the_fermi_level_per_eV_per_atom": 0.51, "mean_states_per_eV_per_atom_in_ranges_from_the_fermi_level": {"−1.5 to 0 eV": 2.17, "−0.3 to 0 eV": 0.89, "0 to 0.3 eV": 0.39, "0 to 1.5 eV": 0.42}, "shares_at_the_fermi_level_percent": {"Ni 3d": 88, "Sn 5p": 4, "Sn 5s": 2, "Al 3p": 1, "the rest": 5}, "states_at_the_fermi_level_per_eV_per_atom_of_its_element": {"Ni 3d": 0.6, "Al 3p": 0.11, "Sn 5s": 0.049, "Sn 5p": 0.1}}, "ground_state": {"method": "r²SCAN", "program": "our DFT code", "energy_above_hull_meV_per_atom": 10, "magnetic_order": "ferromagnetic", "kind_of_order_is_decided_in_this_method": false}, "notes_on_the_results": {"notes": ["Within 1.5 eV of the Fermi level the density of states, per eV and atom and averaged over about 0.1 eV, is highest (3.80) at −1.15 eV. It stays above half of that from −1.48 to −0.63 eV. Within 1.5 eV of the Fermi level it is lowest (0.31) at +0.40 eV.", "The remaining notes are on the crystal's structure and ground state.", "The magnetic order is undecided, since the lowest states are too close to rank with confidence. DFT often gives a metal weak moments that the real one lacks, so this one's may not be real."]}, "run_times": {"this_property": ["Our DFT code, r²SCAN single point with density of states (16 atoms, 300 k-points, 1,620-point k-mesh for the density of states, spin-polarised): 2.4 min on 16 vCPUs (AMD EPYC)."]}}